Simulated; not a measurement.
{"formula": "Fe2Rh5Ir5", "space_group": "P-1", "property": "altermagnetism and spin splitting", "method": {"name": "r²SCAN", "program": "dft", "known_error": "Its classing of a given order agreed with a second analysis for all 137 antiferromagnets in our tests, so it is as sure as the calculated order and structure."}, "notes": ["The values leave out spin–orbit coupling.", "The remaining notes are on the crystal's structure and ground state.", "r²SCAN puts the magnetic metals Cr, Fe and Co too low in energy beside many of their compounds, so one that has been made can seem unstable, most of all where that element is among its competing phases.", "r²SCAN can give a metal moments that are too large, or that the real one lacks, and can choose the wrong order."], "values": {"is_altermagnet": false, "largest_spin_moment_within_a_sphere_μB": 3.25}, "structure": {"cell": {"a": 4.654, "b": 4.661, "c": 8.903, "alpha": 94.7, "beta": 95.23, "gamma": 119.98}, "sites": [["Fe", "2i", 0.0879, 0.412, 0.2507], ["Rh", "1a", 0, 0, 0], ["Rh", "2i", 0.1618, 0.8302, 0.4998], ["Rh", "2i", 0.4175, 0.0788, 0.2497], ["Ir", "1h", 0.5, 0.5, 0.5], ["Ir", "2i", 0.2503, 0.2563, 0.7495], ["Ir", "2i", 0.3319, 0.6622, 0.9986]], "relaxed_in": "r²SCAN", "starting_structure": "a calculated one from the Alexandria database"}, "ground_state": {"method": "r²SCAN", "program": "dft", "energy_above_hull_meV_per_atom": 29, "magnetic_order": "antiferromagnetic"}, "notes_on_the_results": {"notes": ["In the calculated order, spins are opposed in 5/8 of the Fe–Fe pairs at 4.66 Å and in all at 5.31 Å. The real crystal's pattern can be another.", "It isn't an altermagnet, since a translation takes one spin's atoms to the other's, which makes the two spins' bands the same at every k-point. None of the orders that were searched is one."]}}